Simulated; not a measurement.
{"formula": "CsBa2Ta3O10", "space_group": "P4/mmm", "property": "point defect", "of": {"defect": "Ti on Ta's site", "site": ["Ta", "1d", 0.5, 0.5, 0.5]}, "method": {"name": "r²SCAN supercell at one k-point, searched from several starting structures in PBEsol, corrected for its size, and set against HSE06's band edges", "program": "VASP 6.6.1, with our DFT code for the band edges and the permittivity, and pydefect 0.10.1 for the correction", "known_error": "Twenty-four acceptors' levels were 0.26 eV from measured ones on average, and mostly too deep, and localised holes were up to 0.8 eV too deep; formation energies were 0.5 eV off for Schottky and Frenkel pairs, nearly all in halides, and a like calculation of neutral oxygen vacancies was 0.8 eV off."}, "notes": ["Where Ti has a partly filled d or f shell, its levels are less sure, since r²SCAN misplaces such a shell.", "Only the nearest neighbours are listed, so longer bonds may be left out. In such a compound of Ta, HSE06's gap may be too wide as well as too narrow, and the levels' depths err with it. The edges' error also passes into the formation energies of charged states, and of those with a shallow or localised carrier.", "The remaining notes are on the crystal's structure and ground state.", "The gap in r²SCAN is typically 20 to 30% too narrow, by our tests."], "caution": "Some of these results are doubtful; see the notes after them.", "values": {"host_band_gap_eV": 3.38, "stable_charges": [0, -1], "further_charges_may_be_stable": true, "transition_levels": [{"charges": "0/-1", "above_valence_band_eV": 0.97, "below_conduction_band_eV": 2.41, "kind": "hole localised at the defect"}], "formation_energy_with_fermi_level_at_valence_band_top_eV": {"0": 1.25, "-1": 2.22}, "formation_energy_with_fermi_level_in_mid_gap_eV": 0.53, "growth_for_these_energies": {"favours_the_defect": "most", "chemical_potentials_from_elements_at_0_K_eV": {"Ti": -8.02, "Ta": -8.67}, "in_equilibrium_with": ["O₂ gas at 1000 K and 1 bar", "solid Cs₃Ta₅O₁₄ from the Materials Project", "solid BaTiO₃ from the Materials Project", "solid Cs₈Ta₆O₁₉ from the Materials Project"]}, "unpaired_electrons": {"0": 1, "-1": 0}, "capture_of_a_carrier": {"charge_before": 0, "captures": "electron", "zero_phonon_line_eV": 2.41, "relaxation_energy_eV": 1.03, "mean_phonon_energy_meV": 55, "huang_rhys_factor": 18.7, "classical_barrier_to_nonradiative_capture_eV": 0.46, "emission_peak_if_radiative_eV": 1.38, "emission_width_at_300_K_eV": 0.63}}, "structure": {"cell": {"a": 3.963, "c": 15.901}, "sites": [["Cs", "1a", 0, 0, 0], ["Ba", "2g", 0, 0, 0.3566], ["Ta", "1d", 0.5, 0.5, 0.5], ["Ta", "2h", 0.5, 0.5, 0.2109], ["O", "2e", 0, 0.5, 0.5], ["O", "2h", 0.5, 0.5, 0.1001], ["O", "2h", 0.5, 0.5, 0.376], ["O", "4i", 0, 0.5, 0.2357]], "relaxed_in": "r²SCAN", "starting_structure": "a calculated one, made by putting other elements into a structure from the Materials Project or the Crystallography Open Database and relaxing it with the learned potential PET-OMat"}, "ground_state": {"method": "r²SCAN", "program": "our DFT code", "energy_above_hull_meV_per_atom": 0, "magnetic_order": "none"}, "notes_on_the_results": {"notes": ["Charges from +1 to −1 were calculated, in a supercell of 128 atoms whose images lie 11.2 Å apart. There, at one mean-value k-point, away from Γ, VASP relaxed ten defect structures with PBEsol, and then, with r²SCAN, the best at each charge that the defect held. A relaxation stops, often at its first step in the second functional, once it is predicted to gain under 4 meV more in the first or 8 meV in the second, and that gain is counted. One that runs out of steps may have up to 50 meV left. The size correction (after Kumagai and Oba) uses a static permittivity of 15 to 35 by axis. Of two sites it is on the one that is lowest at a charge of −1, by 0.35 eV in PBEsol. Its other charges were started only there, and on another site its levels may differ.", "Aligned by the mean electrostatic potential, HSE06's valence-band top lies 0.73 eV below r²SCAN's, and its conduction-band bottom 0.22 eV above r²SCAN's, whose gap is 2.43 eV with the supercell's settings. These values leave out spin–orbit coupling, which hardly changes the ground state's gap. Unless it is said below, a deep level stays put while those edges move, so its depth changes by that edge's shift.", "At the level (0/−1) the hole is localised on a single O (one with 4 Ba, 1 Ta and 1 Ti neighbours). Its energy is taken from the orbital that it empties, in the distorted cell with that orbital filled, since r²SCAN would spread it out, and moves with the valence-band top from r²SCAN to HSE06. It isn't known whether the defect can turn positive, since no starting structure put a second hole into the first one's distortion.", "At a charge of −1, it has 6 O at 1.95 to 1.99 Å, where Ta had 6 O at 1.98 Å. At a charge of 0 the defect has the localised hole. 77% of its orbital is on one O. The O's bond to Ti, of 1.95 Å, lengthens by 0.33 Å, its bond to Ta, of 2.65 Å, shortens by 0.11 Å, and its 4 bonds to Ba, of 2.78 Å, lengthen by 0.03 Å.", "At a charge of 0 the defect can capture an electron from the conduction-band bottom, which frees 2.41 eV. The atoms then move, by 3.0 amu^½ Å in mass-weighted distance, and give 1.03 eV to phonons, so the emission peaks at 1.38 eV. Of that relaxation, 0.29 eV is the correction for the cell's size, mostly for the ions' polarisation beyond it. The motion and its forces are only those within the cell. By the forces that set off that motion, the phonons' mean energy is 55 meV, and so the Huang–Rhys factor is 19. That makes the band 0.56 eV wide at half its height in the cold, and 0.63 eV at 300 K. The two states' parabolas cross 0.46 eV up, which is the classical barrier to capture without light. Any error in HSE06's gap passes into these energies. Stiff modes rule the phonons' mean energy, so the Huang–Rhys factor is a lower bound. This isn't the light of a transition within Ti's own d or f shells, which wasn't calculated. In our tests in GaN, this method's emission peaks were 0.15 to 0.9 eV too low.", "By this method a hole also traps itself in the perfect crystal, by 0.51 eV, so no more than the rest of its depth binds it to the defect.", "With the Fermi level at the valence-band top, the formation energy is 2.29 eV at a charge of +1. By these runs that charge is never stable, and in a larger cell the defect may not keep it.", "O₂ is taken as no richer than at 1000 K and 1 bar, and all else is at 0 K. With the Fermi level less than 1.16 eV below the conduction-band bottom its energy is below zero, so it would form until it had pushed the Fermi level back."]}, "run_times": {"this_property": ["Our DFT code, HSE06 single point with band energies (16 atoms, 36 k-points, bands at 3 k-points): 77 s on 16 vCPUs (Intel Xeon).", "Our DFT code, r²SCAN single point with band energies (16 atoms, 98 k-points, bands at 4 k-points): 19 s on 4 vCPUs (Intel Xeon).", "Our DFT code, r²SCAN DFPT Γ-point phonons, permittivity and Born charges with their ground state (16 atoms, 64 k-points, further k-points of its own for the field's response): 50 s on 16 vCPUs (Intel Xeon).", "pydefect, finite-size charge corrections, 14 runs: 2 to 7 s each on 4 vCPUs, summing to 41 s.", "Its runs, timed or not, include those on the perfect crystal, and any on an element, but not those behind its hull of competing phases."]}}